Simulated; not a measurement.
{"formula": "Zr4FeCoP2", "space_group": "Pm", "property": "Bader charges", "method": {"name": "r²SCAN, with Bader's analysis of the density", "program": "our DFT code", "known_error": "In our tests on over 100 crystals, our DFT code's and VASP's mean charges of an element differed by 0.01 e in the median, and by about 0.3 e at most, in perchlorates, where our DFT code's match a calculation with all the electrons."}, "notes": ["Sites are numbered by element in the order of the structure's list, and are given only where an element's atoms differ by 0.05 e or more.", "A Bader charge is not an oxidation state: in a salt it's usually smaller, and in an alloy it also counts how the atoms share the space.", "Our own script averages the atoms' charges, and gives any maximum of the density on a bond between two like atoms of a non-metal or metalloid to those atoms.", "Electrons between the atoms, as in an electride, count as an atom's unless the density has a maximum there.", "The remaining notes are on the crystal's structure and ground state.", "r²SCAN puts the magnetic metals Cr, Fe and Co too low in energy beside many of their compounds, so one that has been made can seem unstable, most of all where that element is among its competing phases.", "r²SCAN can give a metal moments that are too large, or that the real one lacks, and can choose the wrong order."], "structure": {"cell": {"a": 5.285, "b": 3.613, "c": 7.52, "beta": 109.96}, "sites": [["Zr", "1a", 0, 0, 0], ["Zr", "1a", 0.4789, 0, 0.4781], ["Zr", "1b", 0.0622, 0.5, 0.6336], ["Zr", "1b", 0.5552, 0.5, 0.1317], ["Fe", "1a", 0.4069, 0, 0.8459], ["Co", "1b", 0.1327, 0.5, 0.2718], ["P", "1a", 0.9162, 0, 0.3471], ["P", "1b", 0.6364, 0.5, 0.7712]], "relaxed_in": "r²SCAN", "starting_structure": "a calculated one from the Open Quantum Materials Database"}, "values": {"mean_charges_e": {"Zr": 1.45, "Fe": -1.12, "Co": -1.36, "P": -1.67}, "charges_of_unlike_sites_e": {"P1": -1.64, "P2": -1.69}, "mean_basin_volumes_Å3": {"Zr": 14.7, "Fe": 18.0, "Co": 17.6, "P": 20.4}}, "ground_state": {"method": "r²SCAN", "program": "our DFT code", "energy_above_hull_meV_per_atom": 75, "magnetic_order": "antiferromagnetic"}, "run_times": {"this_property": ["Our DFT code, r²SCAN single point with Bader charges (16 atoms, 336 k-points, spin-polarised): 1.8 min on 16 vCPUs (AMD EPYC)."]}}